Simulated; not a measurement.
{"molecule": "Ta(SiMe3)Cl4", "what": "How tetrachloro(trimethylsilyl)tantalum ionises, takes up an electron and breaks into ions, in the gas", "formula": "C3H9Cl4SiTa", "ligands": {"SiMe3": "trimethylsilyl"}, "about": "Each species is calculated as one molecule in vacuum, in its lowest form found. Molecules are chosen to fill series, and some have never been made.", "series": ["The ions of TaCl4X, in the gas", "Ions by the loss of X from TaCl4X, in the gas", "Ions by the loss of Cl from TaCl4X, in the gas"], "method": {"program": "PySCF 2.15.1, with density fitting. Our own code converges most of its orbitals, by direct minimisation, moves the atoms, and does some of its sums in a faster order.", "structures": "Relaxed in ωB97X-D3(BJ) and def2-TZVP (def2-SVP on C and H past 12 atoms), with core potentials beyond Kr, and with diffuse s and p functions for an anion. Differences of its forces gave the harmonic vibrations. Hirshfeld's charges and spins rest on spherical, spin-restricted Hartree–Fock atoms in their ground configurations, with fractional fillings.", "search": "A neutral's shapes, conformers and spins were searched with the learned potential OrbMol-v2, and then with DFT. Each ion was relaxed in its likely spins, first in def2-SVP, from the neutral's structure, from forms that the potential proposed and, with up to 8 atoms, from stretched and bent ones. It's the lowest form that any start reached, even if its bonds changed. Other isomers weren't searched for, and may lie lower.", "energies": "Differences of single points on those structures, with all electrons and scalar relativity (X2C), in x2c-TZVPPall with diffuse s, p and d functions (on H, x2c-TZVPall with a diffuse s). Each electronic state is the lowest found in ωB97X-D3(BJ), and the other methods start from it. Open shells are unrestricted, and so is a singlet where that was found to lower it. The main method is ωB97M-V, whose VV10 term is added after convergence, and B2GP-PLYP is a double hybrid. Each species has the spin that is lowest in ωB97M-V, unless all three other functionals put another lower. PBE0, and r²SCAN more so, tend to spread a hole or an extra electron too widely, which makes such ions too stable. An anion counts only if it holds its electron, in ωB97M-V and at its own structure, since the energy of one that doesn't depends on the basis.", "shared_terms": "Every method's value includes the same spin–orbit shift, from two-component X2C with Boettger's screening, in a split-valence basis, with 30% exact and 70% non-collinear Slater exchange, whose spin part is scaled where a transition metal's spin would otherwise change. In tests that scaling itself lowered a state by up to 0.14 eV (2% of an ionisation energy), and which states had it isn't recorded. The shift can also miss much of a degenerate level's lowering, which matters most in small radicals of heavy metals. Adiabatic values and thresholds are for 0 K, with the same unscaled zero-point energies. Vertical ones have none. An affinity is positive where the anion lies below the neutral.", "neutrals_whose_search_was_refined_in_PBE0-D3(BJ)_in_dft": ["Ta(SiMe3)Cl4", "TaCl4", "SiMe3"]}, "checks_against_measurements": ["On 24 measured vertical ionisation energies of transition metals' compounds (d⁰ and d¹⁰ halides and oxides, metallocenes and two carbonyls), ωB97M-V is off by a mean of 0.22 eV (2.3%), which passes the limit of 5% that was set beforehand, as do its trends. It had no case like this one, so this counts as unchecked.", "On 23 measured adiabatic ionisation energies of transition metals' compounds (small oxides, carbonyls, Cp compounds and three monofluorides), ωB97M-V is off by a mean of 0.22 eV (2.9%), which passes the limit of 5% that was set beforehand, as do its trends. It had no case like this one, so this counts as unchecked.", "On 36 measured adiabatic electron affinities of transition metals' compounds (mostly oxides and carbonyls, with only two halides), ωB97M-V is off by a mean of 0.20 eV (9.8%), which passes the limit of 12% that was set beforehand, as do its trends. It had no case like this one, so this counts as unchecked.", "On 14 measured vertical detachment energies (two thirds of them of metal halides' closed-shell anions), ωB97M-V is off by a mean of 0.13 eV (2.7%), but that is too few to judge. It gave no value for 1 more. Its mean signed error is -2.0%, and its largest is 0.22 eV. Its differences between related molecules are 17% off, and 5 of the 5 that are clearly not zero have the right sign. The other methods' mean errors are PBE0-D3(BJ) 11.1% on 14, r²SCAN-D4 15.0% on 14, B2GP-PLYP-D3(BJ) 5.4% on 14, CCSD(T) 1.2% on 14.", "On 16 measured thresholds of dissociative ionisation (of halomethanes, three hydrides and three carbonyls), ωB97M-V is off by a mean of 0.25 eV (2.1%), which passes the limit of 3% that was set beforehand, as do its trends. It had no case like this one, so this counts as unchecked.", "Vertical affinities and the other thresholds have no check of their own."], "check_of_the_search": "120 of these molecules, of up to 25 atoms, were drawn at random and calculated again from other starts, with twice the search. Of 63 main-group ones, 59 kept their ionisation energies and adiabatic affinity within 0.05 eV (about 0.5% of an ionisation energy), and in 1 a value changed by over 0.2 eV or only one search found the ion. Of 57 with a transition metal, 54 kept their ionisation energies and adiabatic affinity within 0.05 eV (about 0.5% of an ionisation energy), and in none a value changed by over 0.2 eV or only one search found the ion.", "check_in_a_second_code": "Psi4 1.11 repeated ωB97M-V's single points for 56 small molecules drawn at random, from its own first guess and with no search for the electronic state. Of 99 adiabatic ionisation energies and affinities, 88 agree within 0.02 eV (about 0.2% of an ionisation energy, or 1% of an affinity), and 9 differ by over 0.1 eV. In 8 of those Psi4's total energies are the higher, as they would be if it stopped in a higher state. The median difference is 0.3 meV. ", "doubts": ["Some of these results are doubtful; see the notes after them."], "ionisation": {"vertical_ionisation_energy": {"eV": {"ωB97M-V": 8.99, "PBE0-D3(BJ)": 8.76, "r²SCAN-D4": 8.61, "B2GP-PLYP-D3(BJ)": 8.89}, "agreement": "They agree on its sign, and span 0.38 eV (4% of ωB97M-V's).", "of_which_eV": {"spin–orbit": 0.01}}, "adiabatic_ionisation_energy": {"the_ion_is": "rearranged", "eV": {"ωB97M-V": 7.07, "PBE0-D3(BJ)": 7.17, "r²SCAN-D4": 7.19, "B2GP-PLYP-D3(BJ)": 7.33}, "agreement": "They agree on its sign, and span 0.26 eV (4% of ωB97M-V's).", "of_which_eV": {"zero-point": -0.01, "spin–orbit": -0.02}}, "the_ion's_relaxation_from_the_neutral's_structure_in_ωB97M-V_eV": -1.88, "the_orbital_that_is_emptied_in_ωB97M-V": {"percent_on": {"Ta 5d": 33, "Si 3p": 26, "Cl 3p": 14, "C 2p": 10, "Ta 6s": 6, "H 1s": 5, "beyond the free atoms' filled and partly filled shells": 4}, "rms_radius_Å": 2.0, "without_that_electron_it_is_a": "doublet"}, "notes": ["Ta(SiMe3)Cl4⁺ has 1 new Si–Cl contact at a bonding distance (2.29 Å).", "A spectrum is unlikely to show the adiabatic value, since that form is so unlike the neutral, and a barrier may lie between them.", "In the search's def2-SVP, the lowest form with the neutral's bonds is a doublet 0.8 eV higher, which may not be a minimum."]}, "attachment": {"vertical_electron_affinity": {"eV": {"ωB97M-V": 1.89, "PBE0-D3(BJ)": 1.76, "r²SCAN-D4": 1.63, "B2GP-PLYP-D3(BJ)": 1.69}, "agreement": "They agree on its sign, and span 0.26 eV (14% of ωB97M-V's).", "of_which_eV": {"spin–orbit": 0.1}}, "adiabatic_electron_affinity": {"eV": {"ωB97M-V": 2.33, "PBE0-D3(BJ)": 2.15, "r²SCAN-D4": 2.06, "B2GP-PLYP-D3(BJ)": 2.12}, "agreement": "They agree on its sign, and span 0.27 eV (12% of ωB97M-V's).", "of_which_eV": {"zero-point": 0.05, "spin–orbit": 0.05}}, "anion's_vertical_detachment_energy": {"eV": {"ωB97M-V": 2.72, "PBE0-D3(BJ)": 2.54, "r²SCAN-D4": 2.4, "B2GP-PLYP-D3(BJ)": 2.49}, "agreement": "They agree on its sign, and span 0.32 eV (12% of ωB97M-V's).", "of_which_eV": {"spin–orbit": 0.06}}, "the_ion's_relaxation_from_the_neutral's_structure_in_ωB97M-V_eV": -0.44, "the_extra_electron's_orbital_in_the_relaxed_anion_in_ωB97M-V": {"percent_on": {"Ta 5d": 75, "Cl 3p": 18, "beyond the free atoms' filled and partly filled shells": 6}, "rms_radius_Å": 1.7, "without_that_electron_it_is_a": "singlet"}}, "breaking": {"a_threshold_is": "The least energy that an electron has to bring, for two parts at rest in their lowest forms. An ion can appear later than that, since no barrier or rate of breaking is calculated, and attachment happens only at the molecule's resonances, which aren't calculated either. A negative threshold means that the step gives out energy. To break a bond into neutrals or an ion pair, an electron usually has to excite the molecule first, which can take several eV more than the energy given. Only the breaks that are listed were calculated, and another, such as one within a ligand or the loss of H2 or HX, may need less.", "breaks": [{"parts": [{"species": "TaCl4", "name": "tantalum tetrachloride", "spins": {"TaCl4": "doublet", "TaCl4⁺": "singlet", "TaCl4⁻": "triplet"}, "in_ωB97M-V_eV": {"adiabatic ionisation energy": 7.26, "adiabatic electron affinity": 1.92}}, {"species": "SiMe3", "name": "trimethylsilyl radical", "spins": {"SiMe3": "doublet", "SiMe3⁺": "singlet", "SiMe3⁻": "singlet"}, "in_ωB97M-V_eV": {"adiabatic ionisation energy": 6.05, "adiabatic electron affinity": 0.92}}], "thresholds": [{"bond dissociation energy at 0 K": "Ta(SiMe3)Cl4 → TaCl4 + SiMe3", "eV": {"ωB97M-V": 2.1, "PBE0-D3(BJ)": 2.07, "r²SCAN-D4": 1.99, "B2GP-PLYP-D3(BJ)": 2.29}, "agreement": "They agree on its sign, and span 0.30 eV (14% of ωB97M-V's).", "of_which_eV": {"zero-point": -0.08, "spin–orbit": -0.01}}, {"dissociative ionisation": "e⁻ + Ta(SiMe3)Cl4 → TaCl4⁺ + SiMe3 + 2 e⁻", "eV": {"ωB97M-V": 9.35, "PBE0-D3(BJ)": 9.2, "r²SCAN-D4": 9.01, "B2GP-PLYP-D3(BJ)": 9.32}, "agreement": "They agree on its sign, and span 0.34 eV (4% of ωB97M-V's).", "of_which_eV": {"zero-point": -0.05, "spin–orbit": 0.01}, "dissociation_energy_of_Ta(SiMe3)Cl4⁺_into_these_in_ωB97M-V_eV": 2.28}, {"dissociative ionisation": "e⁻ + Ta(SiMe3)Cl4 → TaCl4 + SiMe3⁺ + 2 e⁻", "eV": {"ωB97M-V": 8.14, "PBE0-D3(BJ)": 8.3, "r²SCAN-D4": 8.29, "B2GP-PLYP-D3(BJ)": 8.46}, "agreement": "They agree on its sign, and span 0.32 eV (4% of ωB97M-V's).", "of_which_eV": {"zero-point": -0.1, "spin–orbit": -0.01}, "dissociation_energy_of_Ta(SiMe3)Cl4⁺_into_these_in_ωB97M-V_eV": 1.07}, {"dissociative attachment": "e⁻ + Ta(SiMe3)Cl4 → TaCl4⁻ + SiMe3", "eV": {"ωB97M-V": 0.17, "PBE0-D3(BJ)": 0.27, "r²SCAN-D4": 0.29, "B2GP-PLYP-D3(BJ)": 0.55}, "agreement": "They agree on its sign, and span 0.38 eV (224% of ωB97M-V's).", "of_which_eV": {"zero-point": -0.11, "spin–orbit": -0.03}, "dissociation_energy_of_Ta(SiMe3)Cl4⁻_into_these_in_ωB97M-V_eV": 2.51}, {"dissociative attachment": "e⁻ + Ta(SiMe3)Cl4 → TaCl4 + SiMe3⁻", "eV": {"ωB97M-V": 1.17, "PBE0-D3(BJ)": 1.35, "r²SCAN-D4": 1.31, "B2GP-PLYP-D3(BJ)": 1.52}, "agreement": "They agree on its sign, and span 0.35 eV (30% of ωB97M-V's).", "of_which_eV": {"zero-point": -0.14, "spin–orbit": -0.01}, "dissociation_energy_of_Ta(SiMe3)Cl4⁻_into_these_in_ωB97M-V_eV": 3.51}, {"ion pair": "e⁻ + Ta(SiMe3)Cl4 → TaCl4⁻ + SiMe3⁺ + e⁻", "eV": {"ωB97M-V": 6.22, "PBE0-D3(BJ)": 6.51, "r²SCAN-D4": 6.59, "B2GP-PLYP-D3(BJ)": 6.71}, "agreement": "They agree on its sign, and span 0.49 eV (8% of ωB97M-V's).", "of_which_eV": {"zero-point": -0.13, "spin–orbit": -0.03}}]}, {"parts": [{"species": "Ta(SiMe3)Cl3", "name": "trichloro(trimethylsilyl)tantalum", "spins": {"Ta(SiMe3)Cl3": "doublet"}, "notes": ["Its ions weren't calculated here."]}, {"species": "Cl", "name": "chlorine atom", "spins": {"Cl": "doublet", "Cl⁺": "triplet", "Cl⁻": "singlet"}, "in_ωB97M-V_eV": {"adiabatic ionisation energy": 12.99, "adiabatic electron affinity": 3.59}}], "thresholds": [{"bond dissociation energy at 0 K": "Ta(SiMe3)Cl4 → Ta(SiMe3)Cl3 + Cl", "eV": {"ωB97M-V": 3.86, "PBE0-D3(BJ)": 3.92, "r²SCAN-D4": 4.02, "B2GP-PLYP-D3(BJ)": 4.01}, "agreement": "They agree on its sign, and span 0.16 eV (4% of ωB97M-V's).", "of_which_eV": {"zero-point": -0.07, "spin–orbit": -0.07}}, {"dissociative ionisation": "e⁻ + Ta(SiMe3)Cl4 → Ta(SiMe3)Cl3 + Cl⁺ + 2 e⁻", "eV": {"ωB97M-V": 16.84, "PBE0-D3(BJ)": 16.89, "r²SCAN-D4": 17.05, "B2GP-PLYP-D3(BJ)": 16.9}, "agreement": "They agree on its sign, and span 0.21 eV (1% of ωB97M-V's).", "of_which_eV": {"zero-point": -0.07, "spin–orbit": -0.05}, "dissociation_energy_of_Ta(SiMe3)Cl4⁺_into_these_in_ωB97M-V_eV": 9.77}, {"dissociative attachment": "e⁻ + Ta(SiMe3)Cl4 → Ta(SiMe3)Cl3 + Cl⁻", "eV": {"ωB97M-V": 0.27, "PBE0-D3(BJ)": 0.4, "r²SCAN-D4": 0.45, "B2GP-PLYP-D3(BJ)": 0.5}, "agreement": "They agree on its sign, and span 0.23 eV (85% of ωB97M-V's).", "of_which_eV": {"zero-point": -0.07, "spin–orbit": -0.03}, "dissociation_energy_of_Ta(SiMe3)Cl4⁻_into_these_in_ωB97M-V_eV": 2.6}]}], "notes": ["Some or all of the channels that give an ion of Ta(SiMe3)Cl3 are missing here, and they may need much less than those given."]}, "structures": [{"species": "Ta(SiMe3)Cl4", "spin": "singlet", "in_ωB97X-D3(BJ)": {"parts": [{"part": "Ta", "count": 1, "Hirshfeld_charge_e": 0.5}, {"part": "SiMe3", "count": 1, "distances_Å": {"Ta–Si": 2.629}, "Hirshfeld_charge_e": 0.01}, {"part": "Cl", "count": 2, "distances_Å": {"Ta–Cl": 2.279}, "Hirshfeld_charge_e": -0.13}, {"part": "Cl", "count": 2, "distances_Å": {"Ta–Cl": 2.3}, "Hirshfeld_charge_e": -0.12}], "angles_degrees": {"Cl–Ta–Cl": [93, 133, 164], "Cl–Ta–Si": [80, 84, 114]}, "zero_point_energy_eV": 3.214, "atoms_Å": "Ta 0.000 0.000 0.000; C 1.811 1.608 -2.684; Si 0.338 2.051 -1.610; C -1.230 2.259 -2.618; C 0.693 3.673 -0.748; H 2.710 1.431 -2.073; H 2.029 2.452 -3.361; H 1.625 0.712 -3.292; H -2.107 2.403 -1.967; H -1.133 3.157 -3.250; H -1.424 1.394 -3.268; H 0.806 4.463 -1.510; H 1.620 3.629 -0.158; H -0.125 3.964 -0.072; Cl -2.148 -0.250 0.720; Cl 1.900 -1.218 0.336; Cl 0.525 1.507 1.656; Cl -0.425 -1.017 -2.028"}}, {"species": "Ta(SiMe3)Cl4⁺", "spin": "doublet", "⟨S²⟩_in_ωB97M-V": 0.75, "starts_relaxed": {"by the learned potential": 22, "by DFT": 4}, "in_ωB97X-D3(BJ)": {"parts": [{"part": "Ta", "count": 1, "Hirshfeld_charge_e": 0.61, "Hirshfeld_spin": 0.78}, {"part": "SiMe3", "count": 1, "distances_Å": {"Ta–Si": 3.908}, "Hirshfeld_charge_e": 0.48, "Hirshfeld_spin": 0.02}, {"part": "Cl", "count": 2, "distances_Å": {"Ta–Cl": 2.241}, "Hirshfeld_charge_e": -0.04, "Hirshfeld_spin": 0.03}, {"part": "Cl", "count": 1, "distances_Å": {"Ta–Cl": 2.258}, "Hirshfeld_charge_e": -0.06, "Hirshfeld_spin": 0.06}, {"part": "Cl", "count": 1, "distances_Å": {"Ta–Cl": 2.4}, "Hirshfeld_charge_e": 0.05, "Hirshfeld_spin": 0.04}], "angles_degrees": {"Cl–Ta–Cl": [97, 101, 106, 109, 120, 124], "Cl–Ta–Si": [33, 76, 92, 150]}, "zero_point_energy_eV": 3.208, "atoms_Å": "Ta 0.000 0.000 0.000; C 1.369 2.231 -3.770; Si -0.342 2.348 -3.106; C -1.698 2.407 -4.346; C -0.578 3.402 -1.613; H 2.108 2.021 -2.984; H 1.628 3.202 -4.226; H 1.446 1.462 -4.553; H -2.689 2.315 -3.877; H -1.656 3.383 -4.861; H -1.587 1.622 -5.110; H -0.506 4.455 -1.938; H 0.200 3.251 -0.850; H -1.572 3.265 -1.162; Cl -1.694 1.014 1.059; Cl 0.312 -2.032 0.873; Cl 2.055 0.910 -0.222; Cl -0.679 0.235 -2.290"}}, {"species": "Ta(SiMe3)Cl4⁻", "spin": "doublet", "⟨S²⟩_in_ωB97M-V": 0.75, "starts_relaxed": {"by the learned potential": 22, "by DFT": 3}, "in_ωB97X-D3(BJ)": {"parts": [{"part": "Ta", "count": 1, "Hirshfeld_charge_e": 0.34, "Hirshfeld_spin": 0.78}, {"part": "SiMe3", "count": 1, "distances_Å": {"Ta–Si": 2.569}, "Hirshfeld_charge_e": -0.25, "Hirshfeld_spin": 0.05}, {"part": "Cl", "count": 2, "distances_Å": {"Ta–Cl": 2.341}, "Hirshfeld_charge_e": -0.23, "Hirshfeld_spin": 0.0}, {"part": "Cl", "count": 2, "distances_Å": {"Ta–Cl": 2.41}, "Hirshfeld_charge_e": -0.31, "Hirshfeld_spin": 0.08}], "angles_degrees": {"Cl–Ta–Cl": [90, 148, 179], "Cl–Ta–Si": [88, 93, 106]}, "zero_point_energy_eV": 3.164, "atoms_Å": "Ta 0.000 0.000 0.000; C 1.784 1.627 -2.753; Si 0.352 1.999 -1.575; C -1.198 2.270 -2.625; C 0.741 3.646 -0.736; H 2.724 1.492 -2.194; H 1.924 2.451 -3.475; H 1.587 0.697 -3.307; H -2.061 2.524 -1.989; H -1.044 3.092 -3.346; H -1.447 1.352 -3.179; H 0.881 4.450 -1.480; H 1.656 3.564 -0.128; H -0.075 3.935 -0.054; Cl -2.295 -0.051 0.456; Cl 2.109 -0.979 0.270; Cl 0.363 1.316 1.986; Cl -0.367 -1.362 -1.962"}}], "notes_on_the_results": {"doubts": ["The singlet of TaCl4⁻ lies too close to its triplet to be sure of its spin."]}, "run_times": ["ωB97X-D3(BJ) relaxations of a neutral species, with its vibrations, and its single points in four functionals and with spin–orbit coupling, and its ions at that structure, its Hartree–Fock orbitals and its dipole in small fields, in PySCF (18 atoms): 1,411 s on 16 vCPUs (AMD EPYC).", "search over the ions' shapes, conformers and spins, with the learned potential OrbMol-v2, 3 runs (5 to 18 atoms): 27 to 85 s each on 4 vCPUs (AMD EPYC).", "ωB97X-D3(BJ) relaxations of a cation, with its vibrations, and its single points in four functionals and with spin–orbit coupling, in PySCF (18 atoms): 2,180 s on 16 vCPUs (Intel Xeon).", "ωB97X-D3(BJ) relaxations of an anion, with its vibrations, and its single points in four functionals and with spin–orbit coupling, in PySCF (18 atoms): 1,891 s on 16 vCPUs (AMD EPYC).", "ωB97X-D3(BJ) relaxations of a neutral species, with its vibrations, and its single points in four functionals and with spin–orbit coupling, and its ions at that structure, its Hartree–Fock orbitals and its dipole in small fields, in PySCF (5 atoms): 790 s on 8 vCPUs (AMD EPYC).", "ωB97X-D3(BJ) relaxations of a cation, with its vibrations, and its single points in four functionals and with spin–orbit coupling, in PySCF (5 atoms): 286 s on 8 vCPUs (AMD EPYC).", "ωB97X-D3(BJ) relaxations of an anion, with its vibrations, and its single points in four functionals and with spin–orbit coupling, in PySCF (5 atoms): 1,325 s on 8 vCPUs (AMD EPYC).", "ωB97X-D3(BJ) relaxations of a neutral species, with its vibrations, and its single points in four functionals and with spin–orbit coupling, and its ions at that structure, its Hartree–Fock orbitals and its dipole in small fields, in PySCF, 2 runs (1 to 13 atoms): 20 to 498 s each on 4 vCPUs (AMD EPYC).", "ωB97X-D3(BJ) relaxations of a cation, with its vibrations, and its single points in four functionals and with spin–orbit coupling, in PySCF, 2 runs (1 to 13 atoms): 14 to 216 s each on 4 vCPUs (AMD EPYC).", "ωB97X-D3(BJ) relaxations of an anion, with its vibrations, and its single points in four functionals and with spin–orbit coupling, in PySCF, 2 runs (1 to 13 atoms): 13 to 260 s each on 4 vCPUs (AMD EPYC).", "search over shapes, conformers and spins, with the learned potential OrbMol-v2 (17 atoms): 19 s on 4 vCPUs (AMD EPYC).", "ωB97X-D3(BJ) relaxations of a neutral species, with its vibrations, and its single points in four functionals and with spin–orbit coupling, in PySCF (17 atoms): 1,393 s on 8 vCPUs (AMD EPYC)."]}